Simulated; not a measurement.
{"film": "amorphous In–Ga oxide (In:Ga = 2:1)", "defect": "one added H", "series": "Added H atoms in amorphous In–Ga oxide (In:Ga = 2:1), from site to site", "method": "Plane-wave PAW DFT in our DFT code, at the one k-point (¼, ¼, ¼) and at the film's own fixed lattice. r²SCAN found the structures, with the middle of a smooth cutoff at 330 eV in the searches and then at 540 eV. HSE06, DD-PBE0 and HISS are single points at those structures, at 510 eV. DD-PBE0 has 1/ε∞ = 0.259 of exact exchange, by the film's calculated ε∞, and HISS is a double range-separated hybrid. An even number of electrons was relaxed without spin, and then tested for a lower magnetic state in r²SCAN, but in the hybrids only at saddles with a narrow gap. \"HSE06, relaxed\" is no single point, but has each structure converged again in HSE06. At each charge DFT relaxed starting structures about the site, and for a full shell that stayed there a learned potential proposed more. The lowest form at the site was taken, which needn't be the lowest in the cell. Where hops were searched, it then settled, step by step, into any lower minimum that it reaches with its electrons kept, either over less than 0.2 eV or, if that minimum is no hop away, by a way no higher than its lowest hop. Values are for the settled form unless they say otherwise. H was searched throughout one sphere, of radius 3.5 Å about an O, so its forms lie at different places. At +1 it's a hydroxyl. At −1 it was searched as H⁻ on metal, and separately as a hydroxyl beside two electrons that metals trap within 4.2 Å of the H, and a level takes the lower of those in each method unless it says otherwise. That second search mostly began by drawing two metals together as the O between them made way. It had no learned potential, hops or settling, so how fast its form arises is unknown, and charge 0 wasn't started from it. A formation energy has the Fermi level at the conduction edge, counts O from ½O₂ and H from ½H₂ at rest, and has Kumagai and Oba's correction for a charge's images. A level (q/q′) is the Fermi level at which those charges tie. Levels are counted from the same method's conduction edge in the perfect cell, with its atoms at rest, so a negative one is in the gap and a positive one in the band. That edge is at Γ, from a 2×2×2 mesh. Electrons that spread over more than a quarter of the atoms are the band's, and give no value. Atoms' shares and charges, lengths and harmonic wavenumbers are r²SCAN's. A free energy adds the ideal gas and three modes for each atom that comes or goes, and no other change in the film's vibrations or edges. To see whether the glass itself had relaxed, each full shell's form was undone, with any missing O put back in the best of up to 25 holes. A form one hop away wasn't, and may include such a gain. It's the end of one of the lowest few hops, and others may end lower. In, Ga and Zn count as bonded to O within 2.65, 2.35 and 2.5 Å, and to H within 2.45, 2.2 and 2.25. A bond to O is broken or made if it passes that by 0.15 Å on both sides. Coordinates are in Å from the O, the vacant site, the H or the middle of two H.", "film's_making": "The film is modelled by 8 cubic, periodic and stoichiometric cells of 180 atoms, with no surface and no hydrogen of their own. A learned potential cooled each from a melt, at 10 K/ps from 1,900 to 700 K, at no pressure. r²SCAN relaxed the cells to zero pressure, though a cube keeps a shear stress of about 1 GPa, and aged them: it put a vacancy (neutral, and +2) or a proton at each O, or a hydride beside each metal atom, relaxed, undid that and relaxed again, and kept any form that was over 0.04 eV lower with no O–O or metal–metal bond. A wider search can still find lower ones. A sputtered or ALD film isn't made so, and its structure may differ.", "known_errors": "At 34 sites r²SCAN's search was repeated with twice the effort and another seed. Of their 60 forms, 49 kept their energy within 0.05 eV. Seven came out lower, by up to 0.4 eV (about 30% of r²SCAN's gap), and four higher, by up to 0.75. Forms in five compositions were relaxed again in cells eight times as large, in r²SCAN at the lower cutoff and with no new search. Some bare vacancies then gave their electrons to the band, and fell by 0.4 to 1.5 eV (30% of r²SCAN's gap or more), so the small cell can hold forms that a film wouldn't. They were all three neutral ones whose filled level lay within 0.3 eV of the conduction edge, three of 13 from there to 0.7, and seven of nine at +1 within 0.6, but none of 13 deeper forms. With electrons kept at the defect, 39 levels moved by 0.05 eV (root mean square; 4% of that gap), and 81 formation energies by 0.06, but 20 others, in which more than five atoms move over 0.5 Å, by 0.18 (15%). At the same structures, 16 r²SCAN levels differed in VASP by 0.04 eV, and 40 formation energies by 0.07 (root mean squares; 3 and 5% of the gap). From each method's conduction edge, 29 levels lay on average 0.57 eV higher in r²SCAN than in the RPA with G₀W₀'s edge, and 0.40 higher in HSE06 (19 and 14% of G₀W₀'s gap). DD-PBE0's and HISS's differed from the RPA's by 2 and 5% of it (root mean squares), though their gaps are 17% wider. Those tests were made before the hydroxyl was searched at −1. With about twice the starts its energy stayed within 0.05 eV at 17 of 24 sites, fell at six, by up to 0.3 eV (about 25% of r²SCAN's gap), and rose at one, by 0.4. A site then also starts from the whole cell's other minima, which lowered about one in eight, by a median of 0.3 eV and up to 1.2. Others may be missed by as much. In cells eight times as large, 20 forms with two electrons trapped beside one H were relaxed again too. Five of the nine whose filled level lay over r²SCAN's conduction edge or within 0.3 eV of it gave them to the band, but none of 11 deeper ones. With their electrons kept, their levels moved by 0.05 eV (root mean square; 3% of r²SCAN's gap). With the hydroxyl, 13 r²SCAN levels differed in VASP by 0.02 eV (2% of the gap), and 11 lay on average 0.57 eV over the RPA's, HSE06's 0.36 over, DD-PBE0's 0.04 under and HISS's 0.06 over (19, 12, 1 and 2% of G₀W₀'s gap). The correction for images puts its whole charge at the H, which by a model of two point charges lowers its level by about 0.02 eV.", "lab_check": "We found no measured thermodynamic level or formation energy of this defect in an amorphous film, so those and their trends with composition are unchecked. r²SCAN and HSE06 make H a shallow donor in crystalline ZnO, In₂O₃ and β-Ga₂O₃, as H or muonium is observed to be, while DD-PBE0 and HISS put its (+1/−1) level 0.3 eV under β-Ga₂O₃'s conduction edge. In dense amorphous InGaZnO₄ each method makes the lowest H⁺ stabler than the lowest H⁻ up to the conduction edge, in all eight cells, and in HSE06 no neutral atom was stable at any of 58 sites, as measured carriers and muons imply. A hydroxyl beside two trapped electrons, which was searched after that check, is stabler than the cell's lowest H⁺ at the edge in one of them in DD-PBE0 and HISS, and in none in r²SCAN or HSE06. With no bar set, H⁻'s filled level there (at the 50 or so sites where it stood out from the valence band) was on average 27% shallower in HSE06 than a measured state that grows with H but may be OH's, and 3 to 6% deeper in HISS and DD-PBE0. Five of hydrogen's harmonic wavenumbers in crystalline ZnO and In₂O₃ were 5.3% from measured ones in r²SCAN (root mean square, with the stretches' anharmonicity taken out), which just misses our bar of 5%. HSE06's gap of amorphous InGaZnO₄ is 21% under measured ones, and DD-PBE0's and HISS's are 8 to 9% over.", "cell": {"atoms": "In48 Ga24 O108", "side_Å": 13.15, "film's_density_g/cm³": 6.44}, "site": "cell 2, site 149, an O that was chosen at random, apart from its cell's others", "cell's_gap_eV": {"r²SCAN": 1.54, "HSE06": 2.53, "DD-PBE0": 3.31, "HISS": 3.49, "HSE06, relaxed": 2.58}, "calculated_static_permittivity_in_the_correction": 14.8, "charges": [{"charge": "+1", "starting_structures": "61, of which 15 went to another place or bonding", "hydrogen_is": "a hydroxyl", "hydrogen": [{"nearest_O_Å": 1.013, "next_O_Å": 1.58, "between_those_O_Å": 2.57, "nearest_O's_metals": "In at 2.17 Å (6 O), In at 2.19 Å (6 O), In at 2.24 Å (6 O)", "Bader_charge_e": 0.62}], "from_the_chosen_site_Å": 3.06, "film's_change": {"furthest_move": "O by 0.29 Å"}, "atoms_within_3.5_Å_xyz": "H 0.00 0.00 0.00; O -0.48 -0.60 -0.66; O 0.34 0.89 1.26; In -1.86 -1.17 0.92; In -1.66 0.82 -1.84; O -0.08 -1.80 1.92; In 1.75 2.04 0.24; In 1.04 -1.21 -2.19; O -0.21 2.35 -1.36; Ga -1.14 1.50 2.24; O 2.35 0.70 -1.71; O 2.08 -2.10 -0.54; In 1.40 -0.44 2.65; O -2.11 2.23 0.75; O -3.19 0.20 -0.44; O 3.00 0.40 1.21; O 0.07 0.29 -3.25", "H's_wavenumbers_cm⁻¹": [2804, 1231, 1053], "formation_energy_eV": {"r²SCAN": -1.18, "HSE06": -1.05, "DD-PBE0": -0.71, "HISS": -0.67, "HSE06, relaxed": -1.0}, "of_which_the_images'_correction_in_r²SCAN_eV": 0.1}, {"charge": "0", "searched_without": "any start from the hydroxyl beside trapped electrons, which with one electron may be a form too, and the lowest", "starting_structures": "2, of which 2 gave electrons to the conduction band", "no_form": "r²SCAN found none here, and the hybrids weren't tried."}, {"charge": "−1", "searched_as": "H⁻ on metal", "starting_structures": "45, of which 8 went to another place or bonding and 17 gave electrons to the conduction band", "hydrogen_is": "H on metal", "hydrogen": [{"nearest_O_Å": 2.548, "its_metals": "In at 1.81 Å (6 O), In at 2.20 Å (5 O)", "Bader_charge_e": -0.46}], "from_the_chosen_site_Å": 2.94, "film's_change": {"furthest_move": "O by 1.46 Å", "move_over_0.5_Å": "2 O", "bonds_broken": "3 In–O", "bonds_made": "3 In–O"}, "atoms_within_3.5_Å_xyz": "H 0.00 0.00 0.00; In 1.79 0.27 0.12; In 0.04 0.26 -2.18; In -2.41 0.56 0.04; O -1.74 -0.80 -1.68; O -1.51 0.96 1.82; O -1.35 1.87 -1.38; O 1.46 1.77 -1.50; O 1.79 -0.97 -1.86; O 1.25 2.31 1.16; O 1.71 -2.26 0.58; O 1.95 -0.21 2.27; In 0.32 1.19 2.76; O -1.37 -2.41 1.24; In 0.09 3.21 -0.43; In 0.48 -2.62 2.22", "H's_wavenumbers_cm⁻¹": [1560, 824, 724], "highest_filled_Kohn–Sham_level_with_over_8%_on_H,_where_near_or_over_the_valence_edge_eV": {"r²SCAN": -1.27, "HSE06": -2.12, "DD-PBE0": -2.89, "HISS": -2.99, "HSE06, relaxed": -2.14}, "formation_energy_eV": {"r²SCAN": 1.31, "HSE06": 1.16, "DD-PBE0": 0.8, "HISS": 0.66, "HSE06, relaxed": 1.12}, "of_which_the_images'_correction_in_r²SCAN_eV": 0.06, "to_add_for_a_free_energy_eV": {"for its H, against 0.05 bar of H₂": {"100 °C": 0.31}}}, {"charge": "−1", "searched_as": "a hydroxyl beside two trapped electrons", "starting_structures": "99, of which 13 went to another place or bonding, 68 gave electrons to the conduction band and 5 trapped their charge elsewhere in the film", "hydrogen_is": "a hydroxyl", "hydrogen": [{"nearest_O_Å": 1.007, "next_O_Å": 1.62, "between_those_O_Å": 2.59, "nearest_O's_metals": "In at 2.17 Å (6 O), In at 2.21 Å (6 O), In at 2.34 Å (6 O)", "Bader_charge_e": 0.61}], "trapped_electrons": {"of_the_highest_filled_level": "In with 4 O has 20% (and gains 0.60 e), In with 5 O has 17% (and gains 0.50 e)", "closest_of_those_metals": "In–In at 2.97 Å, against 3.82 in the perfect film"}, "from_the_chosen_site_Å": 3.02, "film's_change": {"furthest_move": "O by 1.51 Å", "move_over_0.5_Å": "5 O and 4 In", "bonds_broken": "5 In–O", "bonds_made": "6 In–O"}, "atoms_within_3.5_Å_xyz": "H 0.00 0.00 0.00; O -0.47 -0.60 -0.65; O 0.30 0.90 1.32; In -1.86 -1.11 0.99; In -1.60 0.82 -1.85; O -0.20 2.36 -1.21; In 1.72 2.03 0.32; O -0.12 -1.77 2.02; In 1.13 -1.17 -2.25; O 2.44 0.50 -1.53; Ga -1.13 1.54 2.38; O 1.97 -2.28 -0.53; In 1.39 -0.46 2.70; O -3.14 0.35 -0.43; O 0.19 0.49 -3.21; O 2.96 0.38 1.30; O -2.12 2.38 0.95", "H's_wavenumbers_cm⁻¹": [2918, 1174, 1016], "trapped_electrons'_Kohn–Sham_level_eV": {"r²SCAN": -0.31, "HSE06": -0.82, "DD-PBE0": -1.53, "HISS": -1.32, "HSE06, relaxed": -0.94}, "formation_energy_eV": {"r²SCAN": 1.23, "HSE06": 1.26, "DD-PBE0": 0.95, "HISS": 1.31, "HSE06, relaxed": 1.23}, "relaxed_at_+1,_in_r²SCAN_at_the_lower_cutoff": {"over_the_form_given_at_+1_eV": 0.0, "film's_furthest_atom_from_its_first_place_Å": 0.28}}], "level_(+1/−1)_from_the_conduction_edge_eV": {"r²SCAN": 1.21, "HSE06": 1.1, "DD-PBE0": 0.76, "HISS": 0.66, "HSE06, relaxed": 1.06}, "that_level_with_each_form_at_−1_eV": {"searched as H⁻ on metal": {"r²SCAN": 1.25, "HSE06": 1.1, "DD-PBE0": 0.76, "HISS": 0.66, "HSE06, relaxed": 1.06}, "searched as a hydroxyl beside two trapped electrons": {"r²SCAN": 1.21, "HSE06": 1.16, "DD-PBE0": 0.83, "HISS": 0.99, "HSE06, relaxed": 1.11}}, "stable_charge_at_the_conduction_edge,_before_any_hop": {"r²SCAN": "+1", "HSE06": "+1", "DD-PBE0": "+1", "HISS": "+1", "HSE06, relaxed": "+1"}, "those_methods_agree_on_it": true, "notes": ["In the first form at −1, the film doesn't go back once the defect is undone, but in r²SCAN stays 0.32 eV over where it began."], "note_on_the_runs": "A run of rough relaxations has up to four, with the time of all and the steps of the longest.", "run_times": ["rough r²SCAN relaxations of a search, in our DFT code, 33 runs (180 to 181 atoms): 40 to 566 s each on 8 vCPUs (AMD EPYC, Intel Xeon).", "relaxations with a learned potential, and not DFT, 2 runs (181 atoms): 7 to 8 s each on one shared H100.", "r²SCAN relaxation and single point, in our DFT code, 6 runs (180 to 181 atoms): 162 to 655 s each on 8 vCPUs (AMD EPYC, Intel Xeon).", "single points in HSE06, DD-PBE0, HISS, with the search for lower states, in our DFT code, 3 runs (180 to 181 atoms): 37 to 38 s each on one H200.", "HSE06 relaxation and single point, in our DFT code, 3 runs (180 to 181 atoms): 21 to 24 s each on one H200.", "r²SCAN force constants by finite differences, in our DFT code, 3 runs (181 atoms): 177 to 373 s each on 8 vCPUs (AMD EPYC).", "the molecule H₂ in each method, in our DFT code (2 atoms): 61 s on one H200.", "rough r²SCAN relaxations of a search, in our DFT code, 27 runs (180 to 181 atoms): 263 to 2,958 s each on 4 vCPUs (AMD EPYC, Intel Xeon).", "single points in HSE06, DD-PBE0, HISS, with the search for lower states, in our DFT code (181 atoms): 1,698 s on 16 vCPUs (Intel Xeon).", "HSE06 relaxation and single point, in our DFT code (181 atoms): 820 s on 16 vCPUs (Intel Xeon).", "single points in r²SCAN, HSE06, DD-PBE0, HISS, with the search for lower states, in our DFT code (180 atoms): 130 s on one H200.", "single points in HSE06, with the search for lower states, in our DFT code (180 atoms): 37 s on one H200."]}